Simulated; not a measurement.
{"series": "Reductive elimination of H–I from MHI2, in the gas", "what_changes": "the central atom, M", "about": "These values are gathered from the members' own records, and the series may have further members that aren't given here. A pair of members is compared in the methods that have both. The methods disagree on it if two put it in opposite orders, each by more than any stated margin, and it's otherwise too close to tell if one is within that margin. Signs are counted likewise. A percentage is null where the mean size is within the margin. Agreement between methods doesn't show that they're right.", "quantities": [{"quantity": "the reaction's enthalpy at 298 K, in kJ/mol", "methods_and_checks": ["Single points, in Gaussian bases, on PBE0-D3(BJ) structures, with shared vibrational and spin–orbit terms. CCSD(T) is in a triple-zeta basis, with MP2's correction to quadruple zeta. A member may never have been made. The check that follows covers only the members that are marked as within it. On 16 measured enthalpies of reductive elimination (of H2, CH4, SiH4 or a halogen, mostly from groups 13 and 14), ωB97M-V is off by a mean of 11 kJ/mol (3.7%), and passes the marks that were set beforehand."], "members": [{"member": "MoHI2", "ωB97M-V": 182.1, "PBE0-D3(BJ)": 186.6, "r²SCAN-D4": 200.4, "ωB97M(2)": 195.9, "CCSD(T)": 192.5}, {"member": "RuHI2", "note": "ωB97M-V's reaction energy is 37 kJ/mol below CCSD(T)'s 220 (both electronic), so the main value is unsure. RuI has a degenerate ground state, whose spin–orbit lowering (about 19 kJ/mol to first order) is treated only roughly, and may be missed in part or wholly. Every method shares that error. The DFT code warned of RuI in CCSD(T) (reference not lowest), so that method's value is less sure. Its own record has more doubts.", "ωB97M-V": 181.3, "PBE0-D3(BJ)": 215.3, "r²SCAN-D4": 248.4, "ωB97M(2)": 212.4, "CCSD(T)": 217.9}, {"member": "RhHI2", "note": "ωB97M-V's reaction energy is 45 kJ/mol below CCSD(T)'s 183 (both electronic), so the main value is unsure. The methods disagree on the spin of RhHI2: the triplet is lower in r²SCAN-D4. Every value is for the singlet. RhI has a degenerate ground state, whose spin–orbit lowering (about 14 kJ/mol to first order) is treated only roughly, and may be missed in part or wholly. Every method shares that error. Its own record has more doubts.", "ωB97M-V": 131.2, "PBE0-D3(BJ)": 151.8, "r²SCAN-D4": 188.5, "ωB97M(2)": 173.7, "CCSD(T)": 176.6}], "agreement": {"margin": 4.0, "all methods": {"on_each_member's_sign": {"agree": 3, "disagree": 0}, "on_each_pair's_order": {"agree": 2, "disagree": 0, "too_close_to_tell": 1}}, "PBE0-D3(BJ) against ωB97M-V": {"on_each_member's_sign": {"agree": 3, "disagree": 0}, "on_each_pair's_order": {"agree": 2, "disagree": 0, "too_close_to_tell": 1}, "mean_difference": 19.7, "mean_absolute_difference_as_percent_of_the_mean_size": 11.9, "mean_absolute_difference_in_changes_between_members_as_percent_of_their_mean_size": 58.0}, "r²SCAN-D4 against ωB97M-V": {"on_each_member's_sign": {"agree": 3, "disagree": 0}, "on_each_pair's_order": {"agree": 2, "disagree": 0, "too_close_to_tell": 1}, "mean_difference": 47.6, "mean_absolute_difference_as_percent_of_the_mean_size": 28.9, "mean_absolute_difference_in_changes_between_members_as_percent_of_their_mean_size": 95.9}, "ωB97M(2) against ωB97M-V": {"on_each_member's_sign": {"agree": 3, "disagree": 0}, "on_each_pair's_order": {"agree": 2, "disagree": 0, "too_close_to_tell": 1}, "mean_difference": 29.1, "mean_absolute_difference_as_percent_of_the_mean_size": 17.7, "mean_absolute_difference_in_changes_between_members_as_percent_of_their_mean_size": 56.4}, "CCSD(T) against ωB97M-V": {"on_each_member's_sign": {"agree": 3, "disagree": 0}, "on_each_pair's_order": {"agree": 2, "disagree": 0, "too_close_to_tell": 1}, "mean_difference": 30.8, "mean_absolute_difference_as_percent_of_the_mean_size": 18.7, "mean_absolute_difference_in_changes_between_members_as_percent_of_their_mean_size": 68.8}}}, {"quantity": "the saddle point's enthalpy over the separate reactants at 298 K, in kJ/mol", "methods_and_checks": ["Single points, in Gaussian bases, on PBE0-D3(BJ) structures, with shared vibrational and spin–orbit terms. CCSD(T) is in a triple-zeta basis, with MP2's correction to quadruple zeta. A member may never have been made. The check that follows covers only the members that are marked as within it. A check on 9 measured activation energies (of β-hydride elimination from alkyls of B, Al and Ga, and of the decay of SiH4, Si2H6 and GeH4) missed its marks, as only 5 gave a saddle in PBE0. With ωB97M-V added for such saddles, 9 of the same cases give one, and ωB97M-V is off by a mean of 10 kJ/mol (6.3%), and most on Si2H6, whose saddle lies under its products. Its changes between like molecules are 83% off, and too few are clear for a verdict."], "members": [{"member": "RuHI2", "note": "In enthalpy the saddle lies below the separate products, so parting those takes more than this barrier. ωB97M-V's reaction energy is 37 kJ/mol below CCSD(T)'s 220 (both electronic), so the main value is unsure. The DFT code warned of the saddle in CCSD(T) (large singles), so that method's value is less sure. Its own record has more doubts.", "ωB97M-V": 106.4, "PBE0-D3(BJ)": 136.2, "r²SCAN-D4": 157.7, "ωB97M(2)": 127.5, "CCSD(T)": 135.3}, {"member": "RhHI2", "note": "The saddle is a singlet, and leads to products of that spin or to their complex. Reaching the triplet product needs a change of spin, and a saddle in that spin may lie lower. In enthalpy the saddle lies below the separate products, so parting those takes more than this barrier. ωB97M-V's reaction energy is 45 kJ/mol below CCSD(T)'s 183 (both electronic), so the main value is unsure. The methods disagree on the spin of RhHI2: the triplet is lower in r²SCAN-D4. Every value is for the singlet. In ωB97M-V, the saddle is a mixture of spins (⟨S²⟩ is 0.72, against 0.00 for a pure singlet), and its energy isn't corrected for that. The DFT code warned of the saddle in ωB97M-V (changed spin), so that method's value is less sure. The DFT code warned of the saddle in ωB97M(2) (changed spin), so that method's value is less sure. The DFT code warned of the saddle in r²SCAN-D4 (changed spin), so that method's value is less sure. Its own record has more doubts.", "ωB97M-V": 103.0, "PBE0-D3(BJ)": 114.8, "r²SCAN-D4": 138.7, "ωB97M(2)": 132.6, "CCSD(T)": 150.6}], "agreement": {"margin": 4.0, "all methods": {"on_each_member's_sign": {"agree": 2, "disagree": 0}, "on_each_pair's_order": {"agree": 0, "disagree": 1}}, "PBE0-D3(BJ) against ωB97M-V": {"on_each_member's_sign": {"agree": 2, "disagree": 0}, "on_each_pair's_order": {"agree": 0, "disagree": 0, "too_close_to_tell": 1}, "mean_difference": 20.8, "mean_absolute_difference_as_percent_of_the_mean_size": 19.9, "mean_absolute_difference_in_changes_between_members_as_percent_of_their_mean_size": null}, "r²SCAN-D4 against ωB97M-V": {"on_each_member's_sign": {"agree": 2, "disagree": 0}, "on_each_pair's_order": {"agree": 0, "disagree": 0, "too_close_to_tell": 1}, "mean_difference": 43.5, "mean_absolute_difference_as_percent_of_the_mean_size": 41.5, "mean_absolute_difference_in_changes_between_members_as_percent_of_their_mean_size": null}, "ωB97M(2) against ωB97M-V": {"on_each_member's_sign": {"agree": 2, "disagree": 0}, "on_each_pair's_order": {"agree": 0, "disagree": 0, "too_close_to_tell": 1}, "mean_difference": 25.3, "mean_absolute_difference_as_percent_of_the_mean_size": 24.2, "mean_absolute_difference_in_changes_between_members_as_percent_of_their_mean_size": null}, "CCSD(T) against ωB97M-V": {"on_each_member's_sign": {"agree": 2, "disagree": 0}, "on_each_pair's_order": {"agree": 0, "disagree": 0, "too_close_to_tell": 1}, "mean_difference": 38.2, "mean_absolute_difference_as_percent_of_the_mean_size": 36.5, "mean_absolute_difference_in_changes_between_members_as_percent_of_their_mean_size": null}}}]}